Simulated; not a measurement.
{"formula": "Bi2Se2S", "space_group": "Pnma", "property": "electric field gradients and quadrupole couplings", "method": {"name": "r²SCAN+rVV10", "program": "dft", "known_error": "In our tests on 74 crystals, 83 quadrupole couplings of various elements lay typically 10% from the measured ones, and within 25% four times in five, though small ones can be far off."}, "notes": ["The gradients are for atoms at rest. Vzz is the tensor's principal value of largest size. A coupling is the size of eQVzz/h, for the isotope's tabulated quadrupole moment Q (Stone, IAEA, INDC(NDS)-0833, 2021, and for Bi arXiv:2503.19488). A site's number counts its element's sites in the structure's order. The gradients are calculated with harder PAW data than usual, which can change the gradients at elements other than Bi by about a tenth.", "Spin–orbit coupling is left out, which can move the gradients at and beside Bi. In our tests it moved some heavy elements' by next to nothing, and Bi's in Bi₂Se₃ by over half.", "The remaining notes are on the crystal's structure and ground state.", "Without spin–orbit coupling, the gap in r²SCAN+rVV10 of a compound of Pb, Bi or Po can be far wider than the real one, as it is in PbTe and Bi₂Te₃.", "With spin–orbit coupling a gap in r²SCAN+rVV10 is usually too narrow, so it needn't be nearer the real one than the gap without."], "caution": "Some of these results are doubtful; see the notes after them.", "structure": {"cell": {"a": 11.647, "b": 4.084, "c": 11.368}, "sites": [["Bi", "4c", 0.0131, 0.25, 0.1656], ["Bi", "4c", 0.3387, 0.25, 0.9626], ["Se", "4c", 0.0527, 0.25, 0.6336], ["Se", "4c", 0.2217, 0.25, 0.2994], ["S", "4c", 0.3815, 0.25, 0.5546]], "relaxed_in": "r²SCAN+rVV10", "starting_structure": "a calculated one from the Materials Project"}, "values": {"sites": {"Bi1": {"Vzz_1e21_V_per_m2": -6.42, "asymmetry": 0.91, "Vzz_axis": "along a", "isotope": "209Bi", "quadrupole_coupling_size_MHz": 65.5, "highest_NQR_line_MHz": 10.1}, "Bi2": {"Vzz_1e21_V_per_m2": -23.4, "asymmetry": 0.02, "Vzz_axis": "at 20° to its shortest bond (to Se)", "isotope": "209Bi", "quadrupole_coupling_size_MHz": 238, "highest_NQR_line_MHz": 39.7}, "Se1": {"Vzz_1e21_V_per_m2": 13.7, "asymmetry": 0.79}, "Se2": {"Vzz_1e21_V_per_m2": -4.72, "asymmetry": 0.14}, "S": {"Vzz_1e21_V_per_m2": -7.55, "asymmetry": 0.43, "isotope": "33S", "quadrupole_coupling_size_MHz": 12.7, "highest_NQR_line_MHz": 6.53}}}, "ground_state": {"method": "r²SCAN+rVV10", "program": "dft", "energy_above_hull_meV_per_atom": 9, "magnetic_order": "none"}, "notes_on_the_results": {"notes": ["By Löwdin's projections, Bi1's p orbital along the axis of Vzz holds 0.76 electrons, and the two across it 0.74 each on average; Bi2's p orbital along the axis of Vzz holds 0.82 electrons, and the two across it 0.76 each on average. These counts move charge from anions to cations, so they compare only between sites with like neighbours, and to about 0.03 electron. So small an imbalance says little about the gradient.", "Where the asymmetry is near 1, Vzz's sign and axis say little.", "The remaining notes are on the crystal's structure and ground state.", "The crystal lies 9 meV per atom above another structure of this formula, one built by analogy with a form of Bi₂Te₂S, in space group R-3m.", "The ground state's band edges weren't searched for again with spin–orbit coupling, so its gap with that may be too wide."]}, "run_times": {"this_property": ["r²SCAN+rVV10 single point with electric field gradients (20 atoms, 84 k-points, 800 eV cutoff): 43 s on 16 vCPUs (AMD EPYC).", "r²SCAN+rVV10 single point (20 atoms, 84 k-points): 27 s on 16 vCPUs (Intel Xeon).", "Together these used 19 vCPU-minutes."]}}